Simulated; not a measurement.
{"formula": "Ga6Al", "space_group": "P4/mmm", "property": "plasma frequency and Fermi velocity", "method": {"name": "r²SCAN", "program": "The DFT code and BoltzTraP2 26.3.1", "known_error": "In our tests on 28 metals, its plasma frequencies missed the measured ones by 13% in the median and were mostly too high, most of all in the magnets Fe and FeSn, at 1.7 and 2.6 times the measured."}, "notes": ["BoltzTraP2 interpolated the bands from 1014 irreducible k-points. The sums over the Fermi surface are at 300 K, without spin–orbit coupling. The plasma frequency is Drude's, unscreened. All electrons are taken to have one mean free path λ, which isn't calculated. Correlations that make electrons heavier are left out."], "structure": {"cell": {"a": 3.972, "c": 8.031}, "sites": [["Ga", "1a", 0, 0, 0], ["Ga", "1d", 0.5, 0.5, 0.5], ["Ga", "4i", 0, 0.5, 0.2346], ["Al", "1b", 0, 0, 0.5]], "relaxed_in": "r²SCAN", "starting_structure": "a calculated one from the Alexandria database"}, "values": {"plasma_frequency_eV": 9.16, "rms_fermi_velocity_1e5_m_per_s": 12.8, "resistivity_times_mean_free_path_1e-16_ohm_m2": 7.84, "lowest_plasma_frequency_eV": 8.48, "highest_plasma_frequency_eV": 9.48, "resistivity_times_mean_free_path_along_best_axis_1e-16_ohm_m2": 7.27, "resistivity_times_mean_free_path_along_worst_axis_1e-16_ohm_m2": 9.28}, "ground_state": {"method": "r²SCAN", "program": "dft", "energy_above_hull_meV_per_atom": 118, "magnetic_order": "none"}, "notes_on_the_results": {"notes": ["The plasma frequency is 9.48 eV in the ab plane and 8.48 along c, with a root mean square of 9.16. On their own k-mesh, these sums have 0.36 states per eV and atom at the Fermi level.", "The resistivity times λ is 7.27 × 10⁻¹⁶ Ω m² in the ab plane and 9.28 along c, with a harmonic mean of 7.84."]}, "run_times": {"this_property": ["r²SCAN single point with band energies, 2 runs (7 atoms, 384 k-points): 10 s (bands at 164 k-points) and 11 s (bands at 72 k-points) on 4 vCPUs (AMD EPYC).", "r²SCAN single point with band energies, 5 runs (7 atoms, 384 k-points): from 5 s (bands at 400 k-points) to 11 s (bands at 1,014 k-points) on 16 vCPUs (AMD EPYC), summing to 38 s.", "BoltzTraP2, band interpolation and Boltzmann transport, 4 runs (7 atoms, 9 bands): from 16 s (400 irreducible k-points) to 22 s (1,014 irreducible k-points) on 4 vCPUs (AMD EPYC), summing to 75 s.", "Together these used 17 vCPU-minutes."]}}